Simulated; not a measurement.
{"formula": "NaBO2", "space_group": "R-3c", "property": "relaxed structure and ground state", "method": {"name": "SCAN", "program": "VASP 6.6.1", "in_general": "The crystal is relaxed with density functional theory in VASP, a plane-wave PAW code, using SCAN, a meta-GGA functional, with spin. DFT starts from a learned potential's guess (PET-MAD or PET-OMat) where that lies near the starting structure, and from the starting structure too where the guess goes far. A few collinear magnetic orders are tried wherever a moment survives, and the relaxation keeps the starting symmetry unless such an order lowers it. All this is at 0 K, for perfectly ordered crystals, without zero-point energy, spin–orbit coupling, a Hubbard U or long-range dispersion forces. VASP gives the energies, forces and stresses, and our own optimiser moves the atoms and the cell, with the stress corrected for the finite cutoff."}, "structure": {"cell": {"a": 11.797, "c": 6.296}, "sites": [["Na", "18e", 0.4374, 0, 0.25], ["B", "18e", 0.1217, 0, 0.25], ["O", "18e", 0.2322, 0, 0.25], ["O", "18e", 0.8829, 0, 0.25]], "relaxed_in": "SCAN", "starting_structure": "a calculated one from the Materials Project", "before_relaxation": {"space_group": "R-3c", "cell": {"a": 11.839, "c": 6.311}, "sites": [["Na", "18e", 0.4368, 0, 0.25], ["B", "18e", 0.1218, 0, 0.25], ["O", "18e", 0.2323, 0, 0.25], ["O", "18e", 0.8832, 0, 0.25]]}}, "values": {"volume_Å3_per_atom": 10.54, "density_g_per_cm3": 2.59, "formation_energy_eV_per_atom": -2.467, "band_gap_eV": 4.91, "least_direct_gap_eV": 4.91, "magnetic_order": "none"}, "notes_on_the_results": {"notes": ["Relaxed NaBO₂: space group R-3c, 24 atoms in the primitive cell, 10.54 Å³ per atom, 2.59 g/cm³", "Neighbours: Na has 7 O (3 at 2.42, 2 at 2.45 and 2 at 2.57 Å). B has 3 O (1 at 1.30 and 2 at 1.41 Å). O1 has 1 B at 1.30 Å and 5 Na (3 at 2.42 and 2 at 2.57 Å). O2 has 2 B at 1.41 Å (124° apart) and 2 Na at 2.45 Å. The shortest Na–B distance is 2.81 Å and Na–Na 2.99 Å.", "Formation energy: −2.467 eV per atom, from bcc Na (space group Im-3m), α-rhombohedral B (space group R-3m) and O₂ molecules.", "Magnetism: no moments survive from a start with parallel spins.", "Band gap (SCAN): 4.91 eV, direct, at Γ."]}, "run_times": {"this_calculation": ["The learned potential PET-MAD, first guess at the structure, which DFT may not use (24 atoms): 12 s on 4 vCPUs (Intel Xeon).", "VASP, SCAN single point, 2 runs (24 atoms): 5.4 min (3×3×3 k-mesh, spin-polarised, light settings) and 5.7 min (80 k-points) on 4 vCPUs (Intel Xeon).", "The learned potential PET-OMat, finite-difference Hessian to precondition DFT's relaxation (24 atoms): 15 s on 4 vCPUs (Intel Xeon).", "VASP, SCAN relaxation (24 atoms, 3×3×3 k-mesh, 3 steps): 4.5 min on 16 vCPUs (AMD EPYC).", "VASP, SCAN single point with band energies (24 atoms, 54 k-points, bands at 51 k-points): 6.9 min on 16 vCPUs (AMD EPYC).", "Together these used 3.8 vCPU-hours."]}}